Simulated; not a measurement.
{"formula": "NaCaVO4", "space_group": "Cmcm", "property": "electric field gradients and quadrupole couplings", "method": {"name": "r²SCAN", "program": "dft", "known_error": "In our tests on 74 crystals, 83 quadrupole couplings of various elements lay typically 10% from the measured ones, and within 25% four times in five, though small ones can be far off."}, "notes": ["The gradients are for atoms at rest. Vzz is the tensor's principal value of largest size. A coupling is the size of eQVzz/h, for the isotope's tabulated quadrupole moment Q (Stone, IAEA, INDC(NDS)-0833, 2021). A site's number counts its element's sites in the structure's order.", "The remaining notes are on the crystal's structure and ground state.", "In a chromate or an alkali metal's vanadate, the gap in r²SCAN can be too wide, as four were by 15 to 23% in our tests."], "caution": "Some of these results are doubtful; see the notes after them.", "values": {"sites": {"Na": {"Vzz_1e21_V_per_m2": -1.56, "asymmetry": 0.5, "Vzz_axis": "along c", "isotope": "23Na", "quadrupole_coupling_size_MHz": 3.92, "highest_NQR_line_MHz": 2.04}, "Ca": {"Vzz_1e21_V_per_m2": 1.63, "asymmetry": 0.15, "isotope": "43Ca", "quadrupole_coupling_size_MHz": 1.61, "highest_NQR_line_MHz": 0.345}, "V": {"Vzz_1e21_V_per_m2": 0.72, "asymmetry": 0.38, "isotope": "51V", "quadrupole_coupling_size_MHz": 0.902, "highest_NQR_line_MHz": 0.19}, "O1": {"Vzz_1e21_V_per_m2": 1.36, "asymmetry": 0.59, "isotope": "17O", "quadrupole_coupling_size_MHz": 0.842, "highest_NQR_line_MHz": 0.238}, "O2": {"Vzz_1e21_V_per_m2": 1.84, "asymmetry": 0.83, "isotope": "17O", "quadrupole_coupling_size_MHz": 1.14, "highest_NQR_line_MHz": 0.31}}}, "structure": {"cell": {"a": 5.876, "b": 9.262, "c": 7.119}, "sites": [["Na", "4c", 0, 0.3204, 0.25], ["Ca", "4a", 0, 0, 0], ["V", "4c", 0, 0.6472, 0.25], ["O", "8f", 0, 0.2469, 0.5576], ["O", "8g", 0.2396, 0.5367, 0.25]], "relaxed_in": "r²SCAN", "starting_structure": "a calculated one from the Materials Project"}, "ground_state": {"method": "r²SCAN", "program": "dft", "energy_above_hull_meV_per_atom": 13, "magnetic_order": "none"}, "notes_on_the_results": {"notes": ["Where the asymmetry is near 1, Vzz's sign and axis say little.", "The remaining notes are on the crystal's structure and ground state.", "The crystal lies 13 meV per atom above another structure of this formula, one built by analogy with a form of NaCaAsO₄, in space group Pnma."]}, "run_times": {"this_property": ["r²SCAN single point with electric field gradients (14 atoms, 192 k-points): 13 s on 4 vCPUs (AMD EPYC)."]}}